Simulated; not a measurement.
{"title": "Diffusion of Pt through IrAl, by Al vacancies", "series": ["Guests in IrAl, on the Al site", "Pt in intermetallic compounds, on a host atom's site"], "method": "Plane-wave PAW DFT in our DFT code, in a neutral periodic cell of the ideal crystal, of fixed size, at 0 K, with no zero-point energy or spin–orbit coupling. The learned potential PET-OMat-S 1.0 proposed starting structures, and gives none of the values. r²SCAN relaxed them with quicker settings: a 2×2×2 k-mesh, a smearing of 0.2 eV, coarser grids, larger cores for a host's late metals, and plane waves that fade out around 390 eV. r²SCAN's energies are single points at those structures, on a 5×5×5 mesh (interpolated from a coarser one) with that cutoff at 570 eV and a search for lower electronic and magnetic states, and are extrapolated from a smearing of 0.1 eV to none. PBEsol, RPBE and optB86b-vdW gave single points on the coarse mesh, with spin only where r²SCAN has moments and with those structures stretched to each one's own lattice, and take r²SCAN's correction for the mesh.", "search": "The potential found 14 forms and tried 85 paths between them. r²SCAN then made 13 relaxations, screened the saddles that could matter by single points, and made 5 climbing-image elastic bands, from bent starts. No saddle's vibrations were calculated. The search allows one vacancy, within 5.4 Å of the guest, and at most one host atom on a wrong site, so it leaves out clusters of vacancies. This is diffusion through the perfect lattice, while in a real film grain boundaries are often much faster.", "definitions": "The migration barrier is the highest saddle of the lowest path found on which the guest can travel without end, over the defect's lowest form. The pair has to travel as a whole, so the vacancy must also get round the guest, or leave it and come back. A binding energy is positive where the two attract. The activation energies are the highest saddle over the lone guest on its site, with and without the cost of making the vacancy, and hold at low temperature while few guests are paired. But where a vacancy costs less than the binding energy, most guests on these sites are paired in equilibrium, so the one with equilibrium vacancies counts from the pair, and equals the migration barrier. Clusters aren't allowed for. A guest that prefers another sort of site has to pay that difference too. A removed host atom joins its own pure element (face-centred cubic Ir; face-centred cubic Al), so energies for different sites aren't for one equilibrium. A relaxation volume is by how much the defect would swell a free crystal, and directions are on the conventional cell's three axes.", "known_errors": "Against measurements, the main method's activation energies with equilibrium vacancies, taken at a pure element's chemical potential or midway between the two and not at these records' narrower limits, were 51% off on average (2.25 eV, and at worst 101% too high, for Mo in MoSi₂) for 10 cases in TiC, ZrC, NbC, NiAl, MoSi₂, TiSi₂, CoSi₂ and TiN, and 9 were too high. That misses our mark for the values. The other functionals erred alike. The cell's size and the search's limits explain a part. The rest, which wasn't tested, is probably that real samples are off stoichiometry, and diffuse by clusters of defects or along boundaries. So diffusion in a real film may be many decades faster. The barrier wasn't checked apart from the other terms. In tests, a final mesh 1.6 times as dense moved 9 barriers by 0.01 eV on average (0.4% of their size, and 0.03 eV at most), and 21 vacancies' formation energies by 0.03 eV on average (1.4% of their size, and 0.13 eV at most). Cells of twice the size moved 14 barriers by 0.09 eV on average (3.0% of their size, and 0.39 eV at most), and 12 vacancies' formation energies by 0.07 eV on average (2.3% of their size, and 0.29 eV at most). VASP in our DFT code's place moved 7 barriers by 0.01 eV on average (0.3% of their size, and 0.02 eV at most), and 4 vacancies' formation energies by 0.01 eV on average (0.3% of their size, and 0.02 eV at most). The search can miss a lower path or form. Of 53 routes that a test searched again, twice as hard and with other potentials, 4 ended with a saddle or a resting form over 0.1 eV lower, and 2 with one that much higher, by up to 23% of the barrier. Binding energies are less sure in proportion. The denser mesh moved 7 of them by 0.03 eV on average (9% of their size, and 0.06 eV at most), and the larger cells moved 10 by 0.04 eV (10%, and 0.14 eV at most).", "doubts": ["Some of these results are doubtful; see the notes after them."], "host": {"name": "IrAl", "structure": "CsCl type", "space_group": "Pm-3m (221)", "r²SCAN lattice constants, Å": [2.994, 2.994, 2.994], "r²SCAN bulk modulus, GPa": 250, "supercell": "108 sites, at least 12.7 Å from their images", "formation energy, eV per atom": {"r²SCAN": -1.04, "PBEsol": -0.93, "RPBE": -0.92, "optB86b-vdW": -0.93}, "r²SCAN mean Bader charges, e": {"Ir": -2.33, "Al": 2.33}}, "values": {"migration barrier, eV": {"r²SCAN": 2.65, "PBEsol": 2.59, "RPBE": 2.38, "optB86b-vdW": 2.45}, "vacancy's formation energy, eV": {"against pure Al": {"r²SCAN": 1.37, "PBEsol": 1.52, "RPBE": 1.24, "optB86b-vdW": 1.32}}, "binding energy of the lowest pair, eV": {"r²SCAN": -0.25, "PBEsol": -0.25, "RPBE": -0.27, "optB86b-vdW": -0.28}, "activation energy at a fixed concentration of vacancies, eV": {"r²SCAN": 2.9, "PBEsol": 2.84, "RPBE": 2.65, "optB86b-vdW": 2.72}, "r²SCAN binding energy of a pair 5.19 Å apart, eV": -0.3, "the path's highest hop that moves the guest": {"in which": "the guest moves 1.7 Å", "its top over the lowest pair, eV": {"r²SCAN": 1.39, "PBEsol": 1.26, "RPBE": 1.2, "optB86b-vdW": 1.22}}, "directions": "That barrier is for travel in all three dimensions.", "agreement": "r²SCAN, PBEsol, RPBE and optB86b-vdW put the migration barrier from 2.38 to 2.65 eV, a spread of 10% of r²SCAN's value."}, "rates": {"about": "Each is log₁₀ of a rate in s⁻¹, as ν exp(−E/kT) with that functional's energy. ν is 6 THz, the frequency in a sine-shaped well of the limiting hop's r²SCAN height, length and mass. That leaves out the entropy and the number of equivalent hops, which can add two or more decades, and an error of 0.1 eV is 0.75 decades at 400 °C.", "one pair's passages over the highest saddle": {"100 °C": {"r²SCAN": -23.0, "PBEsol": -22.2, "RPBE": -19.4, "optB86b-vdW": -20.3}, "400 °C": {"r²SCAN": -7.1, "PBEsol": -6.6, "RPBE": -5.1, "optB86b-vdW": -5.5}, "800 °C": {"r²SCAN": 0.3, "PBEsol": 0.6, "RPBE": 1.6, "optB86b-vdW": 1.3}}}, "the lowest form, in r²SCAN": {"form": "The guest is on a site of Al, 0.01 Å from its centre. Empty site: Al (4.2 Å from the guest).", "guest's nearest atoms' distances, Å": {"Ir": [2.67, 2.67, 2.68, 2.68, 2.68, 2.68, 2.69, 2.69], "Al": [2.92, 2.92, 2.95, 2.95, 2.96, 2.96]}, "guest's Bader charge, e": -0.54, "guest's Bader volume, Å³": 15.8, "guest's moment, μB": 0.0, "relaxation volume, Å³": -2.5, "atoms around the guest (x y z from it, Å)": "Ir 1.54 -1.54 1.55; Ir 1.54 1.54 1.55; Ir -1.55 1.53 1.56; Ir -1.55 -1.53 1.56; Ir 1.55 -1.53 -1.56; Ir 1.55 1.53 -1.56; Ir -1.55 -1.54 -1.56; Ir -1.55 1.54 -1.56; Al 0.02 2.92 0.02; Al 0.02 -2.92 0.02; Al -2.95 0.00 0.00; Al 2.95 0.00 0.06; Al 0.06 0.00 2.96; Al 0.00 0.00 -2.96"}, "the highest saddle, in r²SCAN": {"on a hop in which": "an atom of Al moves 2.94 Å", "that atom's nearest atoms' distances, Å": {"Ir": [2.31, 2.4, 2.41, 2.9], "Pt": [2.32], "Al": [2.9]}, "guest's nearest atoms' distances, Å": {"Al": [2.32, 2.42, 2.44, 2.46, 2.49, 2.69], "Ir": [2.63, 2.7, 2.97, 3.01]}, "guest's Bader charge, e": -2.26, "guest's Bader volume, Å³": 22.3, "guest's moment, μB": 0.0, "relaxation volume, Å³": 5.4, "atoms around the guest (x y z from it, Å)": "Al 1.31 -0.07 -1.92; Al -1.49 -1.53 1.14; Al -1.48 1.59 1.11; Al 1.62 -1.50 1.07; Al 1.61 1.56 1.08; Ir -1.22 1.34 -1.90; Al -1.31 -1.31 -1.95; Ir 0.08 0.03 2.70; Ir 0.05 -2.94 -0.43; Ir -2.99 0.04 -0.39; Ir 0.08 3.05 -0.40; Ir 3.14 0.04 -0.38"}, "path": {"about": "Energies here are r²SCAN's with the quicker settings, over form A, which is the lowest with the final ones. These hops can be repeated without end, and each round advances the guest by 4.23 Å along [0 1 -1] on average.", "forms": {"A": {"energy, eV": 0.0, "form": "The guest is on a site of Al, 0.01 Å from its centre. Empty site: Al (4.2 Å from the guest)."}, "B": {"energy, eV": 0.11, "form": "The guest is on a site of Al, 0.04 Å from its centre. Empty site: Al (3.0 Å from the guest)."}, "C": {"energy, eV": 1.13, "form": "The guest is on a site of Al, 0.5 Å from its centre. Empty or shared site: Ir (2.1 Å from the guest). An atom of Ir (3.4 Å from the guest) stands on a site of Al."}, "D": {"energy, eV": 0.86, "form": "The guest is on a site of Ir, 0.44 Å from its centre. Empty or shared site: Al (2.2 Å from the guest). An atom of Ir (2.7 Å from the guest) stands on a site of Al."}, "E": {"energy, eV": 1.08, "form": "The guest is on a site of Ir, 0.27 Å from its centre. Empty or shared site: Al (2.4 Å from the guest). An atom of Ir (2.6 Å from the guest) stands on a site of Al."}}, "hops": [{"from": "A", "to": "B", "in which": "an atom of Al moves 2.88 Å", "top, eV": 1.97}, {"from": "B", "to": "A", "in which": "an atom of Al moves 2.88 Å", "top, eV": 1.97}, {"from": "A", "to": "C", "in which": "an atom of Ir moves 2.03 Å", "top, eV": 1.74}, {"from": "C", "to": "D", "in which": "the guest moves 1.7 Å", "top, eV": 1.36}, {"from": "D", "to": "E", "in which": "an atom of Al moves 2.94 Å", "top, eV": 2.63}, {"from": "E", "to": "D", "in which": "an atom of Al moves 2.94 Å", "top, eV": 2.63}, {"from": "D", "to": "C", "in which": "the guest moves 1.7 Å", "top, eV": 1.36}, {"from": "C", "to": "A", "in which": "an atom of Ir moves 2.03 Å", "top, eV": 1.74}]}, "notes_on_the_results": {"doubts": ["In r²SCAN this ideal crystal would gain by forming vacancies at any chemical potentials, so a real one probably differs from it, and nothing is given for an equilibrium.", "In r²SCAN the guest and a vacancy on the Al sites still repel by 0.30 eV when 5.19 Å apart. If that comes from the cell's size, that site's solution, binding and activation energies are off by up to as much.", "A host atom's hop limits the path, and atoms can take wrong sites well under its top. Cycles with two host atoms on wrong sites weren't tried, so the barrier is an upper bound."]}, "run_times": ["r²SCAN relaxation of the perfect supercell, in our DFT code (108 atoms): 48 s on 16 vCPUs (AMD EPYC).", "r²SCAN single points at the full cutoff, on the fine mesh with a search for lower electronic states, and on the coarse mesh, in our DFT code, 7 runs (107 to 108 atoms): 36 to 44 s each on one H100.", "single points in PBEsol, RPBE, optB86b-vdW, in our DFT code, 4 runs (107 to 108 atoms): 11 to 31 s each on one H100.", "relaxations of a reference crystal or molecule in each functional, in our DFT code, 8 runs (1 to 2 atoms): 6 to 15 s each on 8 vCPUs (AMD EPYC).", "a search for forms and paths with the learned potential PET-OMat-S 1.0, which only proposes structures (107 atoms): 707 s on 8 vCPUs (Intel Xeon).", "a stretch of the search for the lowest path, which is many r²SCAN relaxations and elastic bands, in our DFT code (107 atoms): 94 s on one H100.", "a search for single sites' forms with the learned potential PET-OMat-S 1.0, which only proposes structures, 2 runs (107 to 108 atoms): 44 to 178 s each on 4 vCPUs (Intel Xeon).", "r²SCAN relaxations of one site, in our DFT code, 2 runs (107 to 108 atoms): 49 to 69 s each on 8 vCPUs (AMD EPYC, AMD EPYC 9755)."]}